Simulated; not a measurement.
{"formula": "In2Ga3P3S3", "space_group": "Pmm2", "property": "lattice thermal conductivity", "of": {"temperature_K": 600}, "method": {"name": "the phonons' Boltzmann equation with three-phonon, four-phonon and isotope scattering, and wave-like tunnelling between branches, on forces from r²SCAN", "program": "The DFT code, phono3py 4.13 and FourPhonon 1.3, with our own scripts for the force constants", "known_error": "In our test of r²SCAN near 300 K on 44 crystals that are bonded in three dimensions, it lay typically 13% above single crystals' measured values and 50% above polycrystals', and one in ten was off by a factor of 2."}, "notes": ["In and Ga are ordered here on sites with like surroundings, over which a real sample may mix them at random. The conductivity is the ordered model's. Scattering by disorder is left out, so the disordered alloy's may be several times lower, above all where it mixes unlike masses.", "The conductivity is a mean over directions, for the perfect lattice as it is at 0 K, whether or not that survives to this temperature.", "The force constants were fitted to the forces in 128 randomly displaced supercells, with Born charges found by perturbation theory with r²SCAN.", "The strongest bonds set the cubic forces' share, which says little of a loosely held atom.", "The carriers' medians are weighted by the heat that each mode carries, and that of the free path needn't be the product of the other two. These medians follow whichever modes still carry the heat, so more scattering can raise them.", "The carriers' speed along a direction is only its part that way, and the figures that name no direction are of the mean.", "Branches are counted from the lowest at each wavevector.", "The phonons' mesh has 825 wavevectors, and a listed mode's share of the heat is that of all its equivalent wavevectors together. The modes nearest Γ also stand for the longer waves that the mesh misses, so their shares, and those of the lowest frequencies, depend on the mesh. The four-phonon rates are sampled at random, so the lifetime and share of a mode that is scattered mostly that way can be far off.", "Tunnelling between branches is in the conductivity, and is left out of the shares of the heat and of the medians.", "An element's sites are numbered in the order in which the structure lists them.", "Wavevectors q are in the reciprocal axes of the conventional cell.", "The remaining notes are on the crystal's structure and ground state.", "The gap in r²SCAN is typically 20 to 30% too narrow, by our tests."], "values": {"conductivity_W_per_m_K": 3.0, "conductivity_by_axis_W_per_m_K": {"a": 4.9, "b": 1.6, "c": 2.5}, "isotopically_pure_conductivity_W_per_m_K": 3.0, "conductivity_in_100_nm_grains_W_per_m_K": 2.3, "conductivity_by_axis_within_one_100_nm_grain_W_per_m_K": {"a": 3.9, "b": 1.1, "c": 1.8}, "frequency_below_which_heat_is_carried_in_100_nm_grains_cm-1": {"50%": 67, "90%": 170}, "percent_of_heat_by_the_lowest_three_branches_in_100_nm_grains": 41, "lattice_thermal_diffusivity_mm2_per_s": 1.7, "isochoric_heat_capacity_MJ_per_m3_K": 1.73, "heat_carriers": {"median_free_path_nm": 18, "median_speed_km_per_s": 2.1, "median_lifetime_ps": 10, "percent_of_heat_capacity_that_carries_half_the_heat": 2.2}, "heat_carriers_along_the_best_direction": {"median_speed_km_per_s": 1.8, "median_lifetime_ps": 8.5, "percent_of_heat_capacity_that_carries_half_the_heat": 2.2}, "heat_carriers_along_the_worst_direction": {"median_speed_km_per_s": 1.3, "median_lifetime_ps": 13, "percent_of_heat_capacity_that_carries_half_the_heat": 0.39}, "frequency_below_which_heat_is_carried_cm-1": {"50%": 59, "90%": 153}, "percent_of_heat_by_frequency_cm-1": {"0 to 20": 9, "20 to 40": 24, "40 to 60": 18, "60 to 80": 13, "80 to 100": 12, "100 to 120": 9, "120 to 140": 4, "140 to 160": 2, "160 to 180": 2, "180 to 200": 4, "over 200": 3}, "percent_of_heat_by_branch": {"1": 21, "2": 20, "3": 9, "4": 4, "5": 7, "6": 3, "7 to 33": 36}, "modes_that_carry_the_most_heat": [{"branch": 1, "at": "q = (1/15, 1/5, 1/11)", "equivalent_wavevectors": 8, "frequency_cm-1": 21, "speed_km_per_s": 2.3, "lifetime_ps": 50, "percent_of_heat": 2.1}, {"branch": 2, "at": "q = (1/15, 1/5, 0)", "equivalent_wavevectors": 4, "frequency_cm-1": 26, "speed_km_per_s": 3.2, "lifetime_ps": 42, "percent_of_heat": 1.9}, {"branch": 1, "at": "q = (1/15, 1/5, 0)", "equivalent_wavevectors": 4, "frequency_cm-1": 20, "speed_km_per_s": 2.7, "lifetime_ps": 51, "percent_of_heat": 1.7}, {"branch": 2, "at": "q = (0, 0, 1/11)", "equivalent_wavevectors": 2, "frequency_cm-1": 18, "speed_km_per_s": 3.1, "lifetime_ps": 64, "percent_of_heat": 1.6}, {"branch": 2, "at": "q = (0, 1/5, 1/11)", "equivalent_wavevectors": 4, "frequency_cm-1": 19, "speed_km_per_s": 2.8, "lifetime_ps": 41, "percent_of_heat": 1.4}, {"branch": 1, "at": "q = (0, 1/5, 1/11)", "equivalent_wavevectors": 4, "frequency_cm-1": 19, "speed_km_per_s": 2.3, "lifetime_ps": 50, "percent_of_heat": 1.2}, {"branch": 1, "at": "q = (1/15, 0, 1/11)", "equivalent_wavevectors": 4, "frequency_cm-1": 17, "speed_km_per_s": 2.4, "lifetime_ps": 46, "percent_of_heat": 1.2}, {"branch": 2, "at": "q = (1/15, 0, 1/11)", "equivalent_wavevectors": 4, "frequency_cm-1": 20, "speed_km_per_s": 2.5, "lifetime_ps": 42, "percent_of_heat": 1.2}], "heat_capacity_weighted_anharmonic_linewidth_percent_of_frequency": 3.5, "that_linewidth_without_four_phonon_scattering_percent": 1.5, "cubic_forces_at_classical_thermal_displacements_percent_of_harmonic": 24, "four_phonon_percent_of_heat_carrying_phonons_scattering": 33, "tunnelling_percent_of_conductivity": 5}, "structure": {"cell": {"a": 3.898, "b": 11.933, "c": 5.485}, "sites": [["In", "2g", 0, 0.3367, 0], ["Ga", "1a", 0, 0, 0.0151], ["Ga", "2h", 0.5, 0.1587, 0.5104], ["P", "1c", 0.5, 0, 0.7684], ["P", "2g", 0, 0.1603, 0.2655], ["S", "1b", 0, 0.5, 0.2535], ["S", "2h", 0.5, 0.3288, 0.7096]], "relaxed_in": "r²SCAN", "starting_structure": "a calculated one, made by putting other elements into a structure from the Materials Project or the Crystallography Open Database and relaxing it with the learned potential PET-OMat"}, "ground_state": {"method": "r²SCAN", "program": "dft", "energy_above_hull_meV_per_atom": 32, "magnetic_order": "none"}, "notes_on_the_results": {"notes": ["The conductivity would be 107% higher without four-phonon scattering, and 3% lower in the relaxation-time approximation. The rise without four-phonon scattering is more than those collisions' share suggests, partly since it rests on modes with little other scattering, which are sampled coarsely.", "Our own correction for the longest sound waves, which phono3py's mesh samples poorly, gives 8% of the conductivity.", "The grains' walls are taken to scatter every phonon. The conductivity in grains includes 0.14 W/(m K) of tunnelling, which was calculated again with the walls' scattering added to the modes' widths. The values by axis within one grain include tunnelling.", "Tunnelling isn't calculated again for the mean values without four-phonon scattering and with one isotope of each element, but is held at 0.13 W/(m K).", "By the fitted force constants, the lowest optical mode at Γ is 32 cm⁻¹, moving the atoms mostly along a, with 93% of its kinetic energy on S (93% on S1); and the lowest mode of the waves that double the cell, at q = (0, 1/2, 0), is 15 cm⁻¹, moving the atoms mostly along a, with 37% of its kinetic energy on Ga (25% on Ga2 and 13% on Ga1), 36% on In and 17% on P (11% on P2). Under 40 cm⁻¹ the fit can be off by tens of cm⁻¹, and can hide a weak instability. A mode can be low because its atoms are heavy, so these shares needn't show which atom is held most loosely.", "A separate calculation of its harmonic spectrum, by frozen waves, found no imaginary mode at its own wavevectors."]}, "run_times": {"this_property": ["Drawing of randomly displaced supercells: 1 s on 4 vCPUs (AMD EPYC).", "r²SCAN single point, 130 runs: from 5 s (33 atoms, 12 k-points) to 22 s (55 atoms, 12 k-points) on 16 vCPUs (AMD EPYC), summing to 23 min.", "r²SCAN single point, 2 runs (33 atoms, 10 k-points): 20 s each on 4 vCPUs (AMD EPYC).", "r²SCAN DFPT permittivity and Born charges with their ground state (11 atoms, 64 k-points, 216-point k-mesh for the density and further k-points of its own for the field's response): 64 s on 16 vCPUs (AMD EPYC).", "phono3py and FourPhonon, phonon Boltzmann transport with three-phonon scattering and randomly sampled four-phonon processes, after a fit of force constants to given forces (11 atoms, 825 three-phonon q-points): 3.6 min on 16 vCPUs (AMD EPYC).", "Together these used 7.4 vCPU-hours."]}}